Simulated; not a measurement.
{"formula": "InTe", "space_group": "Pm-3m", "property": "orbital make-up of the electronic states", "method": {"name": "r²SCAN+rVV10, with Löwdin's projections of the states", "program": "our DFT code", "known_error": "In our tests on 61 crystals, our DFT code and VASP agreed within 0.05 eV on a centre and 1 point on a share nine times in ten, but another choice of orbitals often changes a share by 10 to 60% of itself, and typically moves a centre by 0.1 eV, or by 0.3 for an early metal's d and 0.7 for a metal's p."}, "notes": ["Our DFT code projects the states on free atoms' orbitals, made orthogonal by Löwdin's method, and our own script averages over energy, so counts and shares are approximate.", "A shell's centre is the mean energy of the middle 80% of its filled states, over all its element's atoms, and its marks are the means around their 10% and 90% points. Its count includes its share of the bonds, so a formally empty shell has one too.", "Energies are from the Fermi level, and states are counted down to −17 eV. A shell may have gaps between its marks, so its centre is a mean and needn't be a level. Weight in a distant band can pull a mark far out, and the centre too.", "Densities of states are of both spins, and are converged to about 5%, except beside narrow peaks and in dips. Those at the Fermi level are averaged over about 0.1 eV, so beside a steep edge they take in its tail.", "The rest of the states lies in shells that aren't named, such as most elements' outer s, or in no orbital, as between the atoms.", "These states are calculated without spin–orbit coupling, which would split In 5p and Te 5p."], "caution": "The crystal's structure or ground state is in some doubt; see the notes after the results.", "structure": {"cell": {"a": 3.829}, "sites": [["In", "1a", 0, 0, 0], ["Te", "1b", 0.5, 0.5, 0.5]], "relaxed_in": "r²SCAN+rVV10", "starting_structure": "a calculated one from the Materials Project"}, "values": {"filled_shells": {"In 5s": {"electrons_per_atom": 1.6, "centre_eV": -4.1, "lower_mark_eV": -7.1, "upper_mark_eV": -0.9}, "In 5p": {"electrons_per_atom": 1.4, "centre_eV": null, "lower_mark_eV": null, "upper_mark_eV": -1.2}, "Te 5s": {"electrons_per_atom": 1.8, "centre_eV": -10.88, "lower_mark_eV": -12.1, "upper_mark_eV": -6.3}, "Te 5p": {"electrons_per_atom": 4.2, "centre_eV": -2.52, "lower_mark_eV": -5.7, "upper_mark_eV": -0.5}}, "states_at_the_fermi_level_per_eV_per_atom": 0.58, "mean_states_per_eV_per_atom_in_ranges_from_the_fermi_level": {"−1.5 to 0 eV": 0.66, "−0.3 to 0 eV": 0.57, "0 to 0.3 eV": 0.52, "0 to 1.5 eV": 0.43}, "shares_at_the_fermi_level_percent": {"Te 5p": 72, "In 5s": 17, "In 5p": 8, "Te 5s": 1, "the rest": 2}, "states_at_the_fermi_level_per_eV_per_atom_of_its_element": {"In 5s": 0.2, "In 5p": 0.094, "Te 5s": 0.015, "Te 5p": 0.83}}, "ground_state": {"method": "r²SCAN+rVV10", "program": "our DFT code", "energy_above_hull_meV_per_atom": 322, "magnetic_order": "none"}, "notes_on_the_results": {"notes": ["Part of In 5p lies far down, among the s bands, which pull its lower mark down to −11.6 eV, and can pull its centre too, which comes out at −4.93 eV, so neither is given as a value.", "Within 1.5 eV of the Fermi level the density of states, per eV and atom and averaged over about 0.1 eV, is highest (0.71) at −1.40 eV. Within 1.5 eV of the Fermi level it is lowest (0.23) at the upper end of that range.", "The remaining notes are on the crystal's structure and ground state.", "The crystal lies 322 meV per atom above another structure of this formula, one built by analogy with a form of InSe, in space group R3m."]}, "run_times": {"this_property": ["Our DFT code, r²SCAN+rVV10 single point with density of states (2 atoms, 9×9×9 k-mesh, 17×17×17 k-mesh for the density of states): 5 s on 4 vCPUs (AMD EPYC)."]}}